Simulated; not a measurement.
{"formula": "SrLaAg2Ge2", "space_group": "P-3m1", "property": "phonon-limited electrical resistivity", "method": {"name": "Harmonic phonons and their coupling to the electrons by linear response in r²SCAN, without spin–orbit coupling, and then the Boltzmann equation, whose result our own script scales to the converged plasma energy", "program": "dft", "known_error": "In our tests it gave 0.35 to 1.6 times the measured resistivities of 37 compounds, and typically 0.85 times."}, "notes": ["The mesh of phonons stands for a supercell 12 Å wide. The electrons' smearing of 0.4 eV, with which the phonons were calculated, can hide a weak charge-density wave. For the sums over the Fermi surface, the phonons and their coupling were interpolated onto a much denser mesh.", "The resistivity that is given without an axis is the inverse of the conductivity's mean over directions, the mean free path is a mean too, and the plasma energy a root mean square.", "In our tests on 20 superconductors, λ in r²SCAN was typically 1.5 times the value inferred from experiment."], "caution": "Some of these results are doubtful; see the notes after them.", "structure": {"cell": {"a": 4.497, "c": 8.563}, "sites": [["Sr", "1a", 0, 0, 0], ["La", "1b", 0, 0, 0.5], ["Ag", "2d", "1/3", "2/3", 0.251], ["Ge", "2d", "1/3", "2/3", 0.7314]], "relaxed_in": "r²SCAN", "starting_structure": "a guess, made by putting other elements into another crystal's structure, and relaxing or resizing it with learned potentials"}, "values": {"resistivity_300K_microohm_cm": 56, "resistivity_by_axis_300K_microohm_cm": {"a": 40, "c": 300}, "resistivity_rise_300K_percent_per_K": 0.35, "resistivity_77K_microohm_cm": 11, "resistivity_of_8nm_wire_along_best_of_three_axes_300K_microohm_cm": 57, "current_weighted_mean_free_path_300K_nm": 5.3, "drude_lifetime_300K_fs": 10, "electronic_thermal_conductivity_by_wiedemann_franz_300K_W_per_m_K": 13, "plasma_energy_eV": 2.9, "plasma_energy_by_axis_eV": {"a": 3.5, "c": 1.2}, "root_mean_square_fermi_speed_1e6_m_per_s": 0.42, "states_of_both_spins_at_fermi_level_per_eV_per_atom": 0.46, "electron_phonon_coupling_lambda": 0.38, "transport_electron_phonon_coupling": 0.4, "phonon_energy_below_which_half_of_the_transport_coupling_lies_meV": 11, "phonon_energy_below_which_half_of_the_resistivity_at_77K_lies_meV": 10}, "ground_state": {"method": "r²SCAN", "program": "dft", "energy_above_hull_meV_per_atom": 8, "magnetic_order": "none"}, "notes_on_the_results": {"notes": ["The density of states is averaged over much less than 0.1 eV, and a mean over that range differs from it.", "In μΩ cm, the resistivity is 1207 times the transport coupling, λ_tr, over the square of the plasma energy in eV, times 0.98 for how fully 300 K excites the phonons, and times 1.04 for the rest: the current favours the states that scatter least, and the bands change within kT of the Fermi level. The rise with temperature and the value at 77 K are by Ziman's formula, which at 77 K lay 10 to 80% above the full Boltzmann equation in our tests.", "The wire is a square one along a, the best of three directions at right angles, whose walls scatter every electron diffusely. Wires in other directions may differ: in our two tests on cubic metals, they gave up to 7% more in NiAl, and about twice as much in ReO₃.", "The mean free path isn't scaled to the converged plasma energy, and its convergence with the mesh for the Fermi surface wasn't checked. With an eighth of the points on the mesh for the Fermi surface, the resistivity comes out within 1%, and changes by up to 2% along single directions, and the wire's differs by under 1%. The full mesh's density of states is within 3% of the converged one. The phonons' own mesh wasn't refined. The phonons were calculated directly at none of the wavevectors that would double the primitive cell, so an instability there could be missed."]}, "run_times": {"this_property": ["r²SCAN single point, 2 runs (6 atoms): 3 s (75 k-points) and 8 s (726 k-points) on 4 vCPUs (AMD EPYC).", "r²SCAN relaxation (6 atoms, 375 k-points, 5 steps): 10 s on 4 vCPUs (AMD EPYC).", "r²SCAN DFPT electron–phonon coupling with its ground state, Boltzmann resistivity and Eliashberg equations (6 atoms, 243 k-points, 9-point q-mesh, 4,608-point fine k- and q-mesh): 16 min on 60 vCPUs (Intel Xeon).", "Together these used 16 vCPU-hours."]}}